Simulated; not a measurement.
{"formula": "MgRh4Zn2Si", "space_group": "P4/mmm", "property": "orbital make-up of the electronic states", "method": {"name": "r²SCAN, with Löwdin's projections of the states", "program": "our DFT code", "known_error": "In our tests on 61 crystals, our DFT code and VASP agreed within 0.05 eV on a centre and 1 point on a share nine times in ten, but another choice of orbitals often changes a share by 10 to 60% of itself, and typically moves a centre by 0.1 eV, or by 0.3 for an early metal's d and 0.7 for a metal's p."}, "notes": ["Our DFT code projects the states on free atoms' orbitals, made orthogonal by Löwdin's method, and our own script averages over energy, so counts and shares are approximate.", "A shell's centre is the mean energy of the middle 80% of its filled states, over all its element's atoms, and its marks are the means around their 10% and 90% points. Its count includes its share of the bonds, so a formally empty shell has one too.", "In our tests against measurement (in arXiv:1505.05245 and arXiv:2007.11150), r²SCAN put the d states of Zn and Cd 1.6 to 3.2 eV too high.", "Energies are from the Fermi level, and states are counted down to −12 eV, or −17 for Zn 3d and Si 3p. A shell may have gaps between its marks, so its centre is a mean and needn't be a level. Weight in a distant band can pull a mark far out, and the centre too.", "Densities of states are of both spins, and are converged to about 5%, except beside narrow peaks and in dips. Those at the Fermi level are averaged over about 0.1 eV, so beside a steep edge they take in its tail.", "The rest of the states lies in shells that aren't named, such as most elements' outer s, or in no orbital, as between the atoms. Most metals' empty p shells aren't projected on, so their neighbours' counts and shares take in part of that weight."], "structure": {"cell": {"a": 4.199, "c": 6.038}, "sites": [["Mg", "1a", 0, 0, 0], ["Rh", "4i", 0, 0.5, 0.2656], ["Zn", "1b", 0, 0, 0.5], ["Zn", "1c", 0.5, 0.5, 0], ["Si", "1d", 0.5, 0.5, 0.5]], "relaxed_in": "r²SCAN", "starting_structure": "a calculated one from the Open Quantum Materials Database"}, "values": {"filled_shells": {"Rh 4d": {"electrons_per_atom": 8.7, "centre_eV": -2.43, "lower_mark_eV": -5.1, "upper_mark_eV": -0.9}, "Zn 3d": {"electrons_per_atom": 10.0, "centre_eV": -7.03, "lower_mark_eV": -7.3, "upper_mark_eV": -6.0}, "Si 3p": {"electrons_per_atom": 2.8, "centre_eV": -4.53, "lower_mark_eV": -7.2, "upper_mark_eV": -1.4}}, "states_at_the_fermi_level_per_eV_per_atom": 0.27, "mean_states_per_eV_per_atom_in_ranges_from_the_fermi_level": {"−1.5 to 0 eV": 0.98, "−0.3 to 0 eV": 0.33, "0 to 0.3 eV": 0.26, "0 to 1.5 eV": 0.26}, "shares_at_the_fermi_level_percent": {"Rh 4d": 71, "Si 3p": 7, "Zn 3d": 1, "the rest": 21}, "states_at_the_fermi_level_per_eV_per_atom_of_its_element": {"Rh 4d": 0.39, "Zn 3d": 0.014, "Si 3p": 0.16}}, "ground_state": {"method": "r²SCAN", "program": "our DFT code", "energy_above_hull_meV_per_atom": 6, "magnetic_order": "none"}, "notes_on_the_results": {"notes": ["Within 1.5 eV of the Fermi level the density of states, per eV and atom and averaged over about 0.1 eV, is highest (1.53) at −1.35 eV. It stays above half of that from −2.68 to −0.63 eV, which reaches beyond those 1.5 eV. Within 1.5 eV of the Fermi level it is lowest (0.14) at +0.60 eV."]}, "run_times": {"this_property": ["Our DFT code, r²SCAN single point with density of states (8 atoms, 486 k-points, 2,816-point k-mesh for the density of states): 20 s on 16 vCPUs (AMD EPYC)."]}}